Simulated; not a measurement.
{"formula": "LiAlSe2", "space_group": "Pna2_1", "property": "piezoelectric response", "method": {"name": "r²SCAN, from the Berry phases and stresses of strained cells, the Born charges and the vibrations at Γ, at 0 K", "program": "dft", "known_error": "In our tests of r²SCAN on three crystals like wurtzite, d₃₃ was 2 to 20% from the measured one, and a soft crystal's coefficients, or those whose electrons' and atoms' parts largely cancel, can be much further off."}, "notes": ["The coefficients are the independent ones of one domain, in Voigt's notation, with x along a and y in the plane of a and b. e is for a held strain, and d for a free crystal. Both change sign in the inverted crystal.", "The remaining notes are on the crystal's structure and ground state.", "The gap in r²SCAN is typically 20 to 30% too narrow, by our tests."], "values": {"largest_longitudinal_e_C_per_m2": 0.23, "largest_longitudinal_d_pC_per_N": 4.5, "largest_shear_d_pC_per_N": 7.0, "size_of_hydrostatic_d_pC_per_N": 0.4, "largest_longitudinal_g_mV_m_per_N": 68.9, "largest_thickness_coupling_k2_percent": 1.0, "largest_shear_thickness_coupling_k2_percent": 1.7, "largest_clamped_film_e31f_C_per_m2": 0.21, "largest_harvesting_figure_GPa": 0.72, "e_C_per_m2": {"e15": -0.11, "e24": -0.07, "e31": -0.11, "e32": -0.14, "e33": 0.23}, "d_pC_per_N": {"d15": -6.9, "d24": -3.6, "d31": -1.3, "d32": -3.6, "d33": 4.5}, "elastic_constants_GPa": {"C11": 69.6, "C12": 32.1, "C13": 21.5, "C22": 58.7, "C23": 24.1, "C33": 75.8, "C44": 20.6, "C55": 15.7, "C66": 22.6}}, "structure": {"cell": {"a": 6.855, "b": 8.284, "c": 6.563}, "sites": [["Li", "4a", 0.0865, 0.1221, 0], ["Al", "4a", 0.0733, 0.626, 0.0037], ["Se", "4a", 0.0644, 0.616, 0.3692], ["Se", "4a", 0.0943, 0.1369, 0.39]], "relaxed_in": "r²SCAN", "starting_structure": "a measured one from the Crystallography Open Database"}, "ground_state": {"method": "r²SCAN", "program": "dft", "energy_above_hull_meV_per_atom": 0, "magnetic_order": "none"}, "notes_on_the_results": {"notes": ["The longitudinal e is largest in size along c, at +0.23 C/m². Of that, −0.46 comes from the electrons with the atoms held, and +0.69 from the atoms' shifts.", "A plate's most nearly longitudinal thickness vibration has a coupling k² of up to 1.0%, with the plate's normal along c. Along it, the static permittivity with the cell held is 7.2, and the stiffness against stretching is 76 GPa. A shear thickness vibration's k² is up to 1.7%, with the normal along (x, y, z) = (0.00, 0.56, 0.83). Its motion is along (x, y, z) = (0.00, 0.87, −0.48), with an e of 0.15 C/m² in size and a stiffness at zero field of 21.0 GPa. The static permittivity along that normal is 7.0.", "In a film that its substrate holds in the plane, the transverse coefficient e₃₁,f, which is the charge on its faces for a stretch in the plane, is up to 0.21 C/m² in size, with the film's normal along c. With that normal, e₃₁,f is −0.21 C/m² for a stretch along (x, y, z) = (0.00, 1.00, 0.00), against −0.17 for one across that. Of the −0.21, +0.42 comes from the electrons with the atoms held, and −0.63 from the atoms' shifts, to which the vibration at 331 cm⁻¹ (59% Al, 23% Se and 18% Li, by kinetic energy) gives −0.37. The harvesting figure e₃₁,f²/ε is up to 0.72 GPa, with the normal along c, where the film's relative permittivity is 7.2.", "In size, the largest longitudinal d is 4.5 pC/N, along c. The largest voltage coefficient g of a plate with electrodes on its faces, which is d over the free crystal's permittivity, both along its normal, is 68.9 mV m/N, along c. The largest shear coefficient of any cut is 7.0 pC/N in size, with the field along (x, y, z) = (0.00, 0.53, 0.85), and the shear in a plane that contains the field. The hydrostatic coefficient, which is the polarisation that an equal pressure on all sides gives, is 0.4 pC/N in size. For a field along the polar axis, in whichever sense gives the larger result, the least of the three principal strain coefficients is −3.6 pC/N."]}, "run_times": {"this_property": ["r²SCAN DFPT Γ-point phonons, permittivity and Born charges with their ground state (16 atoms, 36 k-points, further k-points of its own for the field's response): 59 s on 16 vCPUs (AMD EPYC).", "r²SCAN single point with Berry-phase polarisation, 7 runs (16 atoms, 48 k-points): 22 to 28 s each on 4 vCPUs (AMD EPYC), summing to 3.1 min.", "Together these used 28 vCPU-minutes."]}}